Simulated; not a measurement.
{"formula": "Rh5Si3", "space_group": "Pbam", "property": "electric field gradients and quadrupole couplings", "method": {"name": "r²SCAN", "program": "dft", "known_error": "In our tests on 74 crystals, 83 quadrupole couplings of various elements lay typically 10% from the measured ones, and within 25% four times in five, though small ones can be far off."}, "notes": ["The gradients are for atoms at rest. Vzz is the tensor's principal value of largest size. A site's number counts its element's sites in the structure's order."], "caution": "Some of these results are doubtful; see the notes after them.", "values": {"sites": {"Rh1": {"Vzz_1e21_V_per_m2": -3.81, "asymmetry": 0.07, "Vzz_axis": "at 87° to its shortest bond (to Si)"}, "Rh2": {"Vzz_1e21_V_per_m2": -4.59, "asymmetry": 0.21, "Vzz_axis": "at 42° to its shortest bond (to Si)"}, "Rh3": {"Vzz_1e21_V_per_m2": 5.66, "asymmetry": 0.99}, "Si1": {"Vzz_1e21_V_per_m2": 3.34, "asymmetry": 0.47}, "Si2": {"Vzz_1e21_V_per_m2": 4.34, "asymmetry": 0.04}}}, "structure": {"cell": {"a": 5.347, "b": 10.217, "c": 3.868}, "sites": [["Rh", "2a", 0, 0, 0], ["Rh", "4g", 0.1605, 0.2875, 0], ["Rh", "4h", 0.1662, 0.6074, 0.5], ["Si", "2c", 0, 0.5, 0], ["Si", "4h", 0.094, 0.8447, 0.5]], "relaxed_in": "r²SCAN", "starting_structure": "a calculated one from the Materials Project"}, "ground_state": {"method": "r²SCAN", "program": "dft", "energy_above_hull_meV_per_atom": 42, "magnetic_order": "none"}, "notes_on_the_results": {"notes": ["By Löwdin's projections, Rh1's d orbitals hold 8.38 electrons, and dxy + dx²−y² − (dxz + dyz)/2 − dz² is −0.09, with z along the axis of Vzz; Rh2's d orbitals hold 8.39 electrons, and dxy + dx²−y² − (dxz + dyz)/2 − dz² is −0.01, with z along the axis of Vzz; Rh3's d orbitals hold 8.42 electrons, and dxy + dx²−y² − (dxz + dyz)/2 − dz² is +0.04, with z along the axis of Vzz. These counts move charge from anions to cations, so they compare only between sites with like neighbours, and to about 0.03 electron. A positive imbalance makes Vzz more positive, but uneven p orbitals, which aren't counted, often outweigh it.", "At Si1 and Si2, a coarser mesh of k-points may change the gradient by up to a quarter, or by 0.04 × 10²¹ V/m² where it is small.", "Where the asymmetry is near 1, Vzz's sign and axis say little."]}, "run_times": {"this_property": ["r²SCAN single point with electric field gradients, 2 runs (16 atoms): 9 s (420 k-points) and 18 s (910 k-points) on 16 vCPUs (AMD EPYC).", "r²SCAN single point (16 atoms, 420 k-points): 16 s on 16 vCPUs (AMD EPYC).", "Together these used 11 vCPU-minutes."]}}